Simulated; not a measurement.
{"formula": "Co5In6", "space_group": "Immm", "property": "orbital make-up of the electronic states", "method": {"name": "r²SCAN, with Löwdin's projections of the states", "program": "our DFT code", "known_error": "In our tests on 61 crystals, our DFT code and VASP agreed within 0.05 eV on a centre and 1 point on a share nine times in ten, but another choice of orbitals often changes a share by 10 to 60% of itself, and typically moves a centre by 0.1 eV, or by 0.3 for an early metal's d and 0.7 for a metal's p."}, "notes": ["Our DFT code projects the states on free atoms' orbitals, made orthogonal by Löwdin's method, and our own script averages over energy, so counts and shares are approximate.", "A shell's centre is the mean energy of the middle 80% of its filled states, over all its element's atoms, and its marks are the means around their 10% and 90% points. Its count includes its share of the bonds, so a formally empty shell has one too.", "Energies are from the Fermi level, and states are counted down to −12 eV, or −17 for In 5s and In 5p. A shell may have gaps between its marks, so its centre is a mean and needn't be a level. Weight in a distant band can pull a mark far out, and the centre too.", "Densities of states are of both spins, and are converged to about 5%, except beside narrow peaks and in dips. Those at the Fermi level are averaged over about 0.1 eV, so beside a steep edge they take in its tail.", "The rest of the states lies in shells that aren't named, such as most elements' outer s, or in no orbital, as between the atoms. Most metals' empty p shells aren't projected on, so their neighbours' counts and shares take in part of that weight.", "These states are calculated without spin–orbit coupling, which would split In 5p.", "The remaining notes are on the crystal's structure and ground state.", "r²SCAN puts the magnetic metals Cr, Fe and Co too low in energy beside many of their compounds, so one that has been made can seem unstable, most of all where that element is among its competing phases.", "r²SCAN can give a metal moments that are too large, or that the real one lacks, and can choose the wrong order."], "caution": "The crystal's structure or ground state is in some doubt; see the notes after the results.", "structure": {"cell": {"a": 4.422, "b": 6.182, "c": 13.199}, "sites": [["Co", "2a", 0, 0, 0], ["Co", "4i", 0, 0, 0.3291], ["Co", "4j", 0.5, 0, 0.1643], ["In", "4h", 0, 0.2411, 0.5], ["In", "8l", 0, 0.2546, 0.163]], "relaxed_in": "r²SCAN", "starting_structure": "a guess, made by putting other elements into a known structure and scaling its cell"}, "values": {"filled_shells": {"Co 3d": {"electrons_per_atom": 8.0, "centre_eV": -1.86, "lower_mark_eV": -3.4, "upper_mark_eV": -0.6}, "In 5s": {"electrons_per_atom": 1.1, "centre_eV": -6.48, "lower_mark_eV": -9.5, "upper_mark_eV": -3.0}, "In 5p": {"electrons_per_atom": 2.3, "centre_eV": -3.87, "lower_mark_eV": -8.1, "upper_mark_eV": -1.1}}, "states_at_the_fermi_level_per_eV_per_atom": 0.41, "mean_states_per_eV_per_atom_in_ranges_from_the_fermi_level": {"−1.5 to 0 eV": 1.15, "−0.3 to 0 eV": 0.58, "0 to 0.3 eV": 0.43, "0 to 1.5 eV": 0.51}, "shares_at_the_fermi_level_percent": {"Co 3d": 72, "In 5p": 19, "In 5s": 2, "the rest": 7}, "states_at_the_fermi_level_per_eV_per_atom_of_its_element": {"Co 3d": 0.65, "In 5s": 0.019, "In 5p": 0.14}}, "ground_state": {"method": "r²SCAN", "program": "our DFT code", "energy_above_hull_meV_per_atom": 155, "magnetic_order": "antiferromagnetic"}, "notes_on_the_results": {"notes": ["Within 1.5 eV of the Fermi level the density of states, per eV and atom and averaged over about 0.1 eV, is highest (1.89) at −1.25 eV. It stays above half of that from −2.43 to −0.53 eV, which reaches beyond those 1.5 eV. Within 1.5 eV of the Fermi level it is lowest (0.31) at the upper end of that range.", "The remaining notes are on the crystal's structure and ground state.", "In its magnetic order, a distortion strains the crystal by up to 0.8% and shifts atoms by up to 0.03 Å, which is averaged out in the structure that is given."]}, "run_times": {"this_property": ["Our DFT code, r²SCAN single point with density of states (22 atoms, 245 k-points, 1,152-point k-mesh for the density of states, spin-polarised): 3.8 min on 16 vCPUs (AMD EPYC)."]}}